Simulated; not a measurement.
{"formula": "Ta4Nb3Co6", "space_group": "R-3m", "property": "plasma frequency and Fermi velocity", "method": {"name": "r²SCAN", "program": "The DFT code and BoltzTraP2 26.3.1", "known_error": "In our tests on 28 metals, its plasma frequencies missed the measured ones by 13% in the median and were mostly too high, most of all in the magnets Fe and FeSn, at 1.7 and 2.6 times the measured."}, "notes": ["BoltzTraP2 interpolated the bands from 2289 irreducible k-points. The sums over the Fermi surface are at 300 K, without spin–orbit coupling, averaged over magnetic domains. The plasma frequency is Drude's, unscreened. All electrons are taken to have one mean free path λ, which isn't calculated. Correlations that make electrons heavier are left out.", "These are the figures of the magnetic order that is given, and can change much with that order.", "The remaining notes are on the crystal's structure and ground state.", "r²SCAN puts the magnetic metals Cr, Fe and Co too low in energy beside many of their compounds, so one that has been made can seem unstable, most of all where that element is among its competing phases."], "caution": "The crystal's structure or ground state is in some doubt; see the notes after the results.", "structure": {"cell": {"a": 4.963, "c": 25.958}, "sites": [["Ta", "6c", 0, 0, 0.1654], ["Ta", "6c", 0, 0, 0.3471], ["Nb", "3a", 0, 0, 0], ["Nb", "6c", 0, 0, 0.4514], ["Co", "18h", 0.1623, 0.8377, 0.7446]], "relaxed_in": "r²SCAN", "starting_structure": "a calculated one from the Open Quantum Materials Database"}, "values": {"plasma_frequency_eV": 2.53, "rms_fermi_velocity_1e5_m_per_s": 1.96, "resistivity_times_mean_free_path_1e-16_ohm_m2": 16.2, "lowest_plasma_frequency_eV": 2.33, "highest_plasma_frequency_eV": 2.63, "resistivity_times_mean_free_path_along_best_axis_1e-16_ohm_m2": 15.1, "resistivity_times_mean_free_path_along_worst_axis_1e-16_ohm_m2": 18.9, "spin_polarisation_of_current_percent": -8}, "ground_state": {"method": "r²SCAN", "program": "dft", "energy_above_hull_meV_per_atom": 54, "magnetic_order": "ferrimagnetic", "kind_of_order_is_decided_in_this_method": false}, "notes_on_the_results": {"notes": ["The plasma frequency is 2.63 eV in the ab plane and 2.33 along c, with a root mean square of 2.53.", "The resistivity times λ is 15.1 × 10⁻¹⁶ Ω m² in the ab plane and 18.9 along c, with a harmonic mean of 16.2.", "The mean plasma frequency is 1.71 eV for the majority spin and 1.87 eV for the minority spin, which add in squares. In these sums the two spins have 0.43 and 0.48 states per eV and atom, with root-mean-square velocities of 1.93 and 1.98 × 10⁵ m/s. With one relaxation time, the current's spin polarisation is 8%, in favour of the minority spin.", "The remaining notes are on the crystal's structure and ground state.", "Another structure of this formula, one from OQMD in space group R-3m too but with its atoms arranged differently, lies 9 meV per atom below the crystal.", "The magnetic order is undecided, since the lowest states are too close to rank with confidence. DFT often gives a metal weak moments that the real one lacks, so this one's may not be real.", "In its magnetic order, a distortion strains the crystal by up to 0.8%, which is averaged out in the structure that is given."]}, "run_times": {"this_property": ["r²SCAN single point with band energies, 13 runs (13 atoms, 500 k-points, spin-polarised): from 25 s (bands at 113 k-points) to 2.2 min (bands at 320 k-points) on 16 vCPUs, summing to 14 min.", "BoltzTraP2, band interpolation and Boltzmann transport, 4 runs (13 atoms, 19 bands): from 6 s (113 irreducible k-points) to 27 s (2,289 irreducible k-points) on 4 vCPUs (Intel Xeon), summing to 48 s.", "Together these used 3.7 vCPU-hours."]}}